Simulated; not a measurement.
{"formula": "Cu2ScO4", "space_group": "I4_1/a", "property": "surface energy and band edges", "of": {"face": "(2 1 1)", "terminations": ["O, with ScO at 0.10 Å beneath it as cut", "O, with Cu at 0.62 Å beneath it as cut"]}, "method": {"name": "r²SCAN on a slab", "program": "dft", "known_error": "Magnets with a gap are untested, and on ten faces of other crystals ionisation energies were on average 0.8 eV too low in r²SCAN and 0.4 eV off in HSE06, and up to 1.7 and 1.1 too low."}, "notes": ["Those differ slightly, which adds to the error of any difference between the runs, and can by itself fail a check.", "The slab was started in the crystal's magnetic order, and no other was tried at the face.", "The band edges given are the crystal's own.", "The surface stress is rough: in our test on one face of a metal, it went from 0.8 to 1.9 N/m with the mesh and the thickness.", "The moments are sizes, for each element's outermost atoms, however deep those lie. Each is within a sphere whose radius is about 0.4 of its atom's shortest bond, so a change in that bond at the face changes the value by that alone.", "The cut parts a slightly buckled plane of atoms, and a face that ends in the whole plane can have very different values.", "The cut breaks 13.4 Sc–O (2.20 to 2.26 Å) and 6.7 Cu–O (1.82 to 1.93 Å) bonds per nm², for the two new faces together.", "The slab's two sides differ, so its energy and stress are their means, and any pair of numbers is in the order of the terminations.", "The slab's atoms weren't shaken in DFT, so any distortion that orders the orbitals at the face may have been missed. In our tests with a U on six faces whose ions have a choice of orbitals, shaking lowered two surface energies, by 12 and 23%.", "The slab is bare and stoichiometric. A learned potential (PET-OMat) chose its cut and starting positions, from which r²SCAN relaxed it, with its middle held. A reconstruction may have been missed.", "The remaining notes are on the crystal's structure and ground state.", "r²SCAN can choose the wrong magnetic order, or give one to a crystal that really has none."], "caution": "Some of these results are doubtful; see the notes after them.", "values": {"mean_surface_energy_J_per_m2": 1.35, "ionisation_energy_eV": [5.38, 5.82], "electron_affinity_eV": [5.0, 5.44], "work_function_eV": [5.2, 5.64], "mean_tensile_surface_stress_averaged_over_directions_N_per_m": 2.7, "outer_atoms_move_out_from_slab_middle_A": [{"O": 0.04}, {"O": -0.01}], "moment_within_spheres_of_topmost_atoms_μB": [{"Cu": {"least": 0, "greatest": 0.57}}, {"Cu": 0.51}], "their_moment_within_spheres_in_the_crystal_μB": [{"Cu": {"least": 0.02, "greatest": 0.57}}, {"Cu": 0.02}]}, "structure": {"origin_choice": 2, "cell": {"a": 5.434, "c": 9.365}, "sites": [["Cu", "8c", 0, 0, 0], ["Sc", "4b", 0, 0.25, 0.625], ["O", "16f", 0.1547, 0.0546, 0.8219]], "relaxed_in": "r²SCAN", "starting_structure": "a calculated one from the Alexandria database", "slab": {"atoms": 112, "thickness_A": 18.4, "surface_cell": {"a": 6.11, "b": 9.92, "gamma": 98.6}}}, "ground_state": {"method": "r²SCAN", "program": "dft", "energy_above_hull_meV_per_atom": 5, "magnetic_order": "antiferromagnetic"}, "notes_on_the_results": {"notes": ["Relaxing forms new Cu–O bonds of 1.78 Å in place of severed ones.", "It moves O atoms by up to 1.3 Å, so the values are of a face that has rearranged, and may no longer end as it was cut.", "The slab has no gap. That may be because its faces have states of their own or charge passes between them, but also because its d or f electrons have filled other orbitals than in the crystal, so all its values are doubtful.", "A calculation of the band edges in HSE06 failed.", "Another cut of this face gives 1.35 J/m², as the mean of its two sides.", "The remaining notes are on the crystal's structure and ground state.", "In its magnetic order, a distortion strains the crystal by up to 2.2% and shifts atoms by up to 0.04 Å, which is averaged out in the structure that is given.", "Without a U, the gap in r²SCAN of a compound with moments on an open d shell can be several times too narrow."]}, "run_times": {"this_property": ["The learned potential PET-OMat, first guess at the structure, which DFT may not use (14 atoms): 8 s on 4 vCPUs (Intel Xeon).", "The learned potential PET-OMat, screening and relaxations of candidate slabs, 3 runs (at most 96 atoms): from 2.3 min (1 face) to 6.3 min (12 faces) on 16 vCPUs (AMD EPYC), summing to 11 min.", "r²SCAN single point, 2 runs (112 atoms, 15 k-points, spin-polarised, cell with vacuum): 48 to 56 min each on 16 vCPUs (AMD EPYC).", "r²SCAN single point, 17 runs (spin-polarised): from 13 s (14 atoms, 225 k-points) to 13 min (70 atoms, 54 k-points, cell with vacuum) on 16 vCPUs, summing to 52 min.", "r²SCAN single point, 7 runs (spin-polarised, cell with vacuum): from 6.8 min (70 atoms, 81 k-points) to 17 min (112 atoms, 54 k-points) on 32 vCPUs (AMD EPYC), summing to 80 min.", "r²SCAN relaxation in a fixed cell, 9 runs (spin-polarised, cell with vacuum): from 1.7 min (42 atoms, 16 k-points, 5 steps) to 15 min (70 atoms, 24 k-points, 10 steps) on 16 vCPUs, summing to 53 min.", "r²SCAN relaxation in a fixed cell, 2 runs (112 atoms, 24 k-points, spin-polarised, cell with vacuum): 8.0 min (6 steps) and 8.6 min (7 steps) on 32 vCPUs (AMD EPYC).", "HSE06 single point with band energies (14 atoms, 60 k-points, bands at 7 k-points, spin-polarised): 49 s on 16 vCPUs (AMD EPYC).", "r²SCAN single point with band energies (14 atoms, 60 k-points, bands at 1 k-point, spin-polarised): 19 s on 4 vCPUs (AMD EPYC).", "r²SCAN single point with band energies, 2 runs (spin-polarised): 11 s (14 atoms, 128 k-points, bands at 1 k-point) and 5.3 min (70 atoms, 30 k-points, bands at 29 k-points, cell with vacuum) on 16 vCPUs (AMD EPYC).", "HSE06 single point, unfinished, 2 runs (70 atoms, 12 k-points, spin-polarised, cell with vacuum): 5.0 h each on 32 vCPUs (AMD EPYC).", "HSE06 single point, unfinished (42 atoms, 16 k-points, spin-polarised, cell with vacuum): 5.0 h on 16 vCPUs (AMD EPYC).", "HSE06 single point, with its SCF unconverged (70 atoms, 12 k-points, spin-polarised, cell with vacuum): 15 min on 32 vCPUs (AMD EPYC).", "HSE06 single point, with its SCF unconverged (42 atoms, 9 k-points, spin-polarised, cell with vacuum): 5.7 min on 16 vCPUs (AMD EPYC).", "HSE06 single point (42 atoms, 9 k-points, spin-polarised, cell with vacuum): 36 min on 16 vCPUs (AMD EPYC).", "Together these used 530 vCPU-hours.", "These runs were for 4 cuts of its faces together."]}}